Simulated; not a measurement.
{"formula": "BaVMoO6", "space_group": "C2", "property": "electric field gradients and quadrupole couplings", "method": {"name": "r²SCAN+U (U = 1 eV on V and 2.7 eV on Mo)", "program": "dft", "known_error": "In our tests on 74 crystals, none a known magnet or with a U, 83 quadrupole couplings lay typically 10% from the measured ones, but small ones can be far off, and in four salts with nearly degenerate d orbitals Fe's Mössbauer splittings were mostly 1.6 to 3 times too large."}, "notes": ["The gradients are for atoms at rest. Vzz is the tensor's principal value of largest size. A coupling is the size of eQVzz/h, for the isotope's tabulated quadrupole moment Q (Stone, IAEA, INDC(NDS)-0833, 2021). A site's number counts its element's sites in the structure's order.", "The gradients are those of the magnetic state, whose order, uneven filling of the orbitals or slight distortion can give a site a gradient or an asymmetry that the structure's symmetry forbids. Where it makes a site's atoms differ, the largest is given. An NQR line leaves out the hyperfine field of that order, which would split it.", "The remaining notes are on the crystal's structure and ground state.", "r²SCAN+U can choose the wrong magnetic order, or give one to a crystal that really has none.", "A U can give moments to a compound with one d electron that really has none, as it does the metal SrVO₃, and VO₂, whose ions really pair."], "caution": "Some of these results are doubtful; see the notes after them.", "structure": {"cell": {"a": 5.072, "b": 9.17, "c": 5.65, "beta": 92.17}, "sites": [["Ba", "2a", 0, 0, 0], ["V", "2b", 0, 0.3418, 0.5], ["Mo", "2b", 0, 0.6654, 0.5], ["O", "4c", 0.109, 0.5036, 0.3135], ["O", "4c", 0.2091, 0.2042, 0.2986], ["O", "4c", 0.2083, 0.7986, 0.3056]], "relaxed_in": "r²SCAN+U (U = 1 eV on V and 2.7 eV on Mo)", "starting_structure": "a calculated one from the Alexandria database"}, "values": {"sites": {"Ba": {"Vzz_1e21_V_per_m2": -5.3, "asymmetry": 0.69, "isotope": "137Ba", "quadrupole_coupling_size_MHz": 30.2, "highest_NQR_line_MHz": 16.3}, "V": {"Vzz_1e21_V_per_m2": 4.27, "asymmetry": 0.67, "Vzz_axis": "at 14° to its shortest bond (to O)", "isotope": "51V", "quadrupole_coupling_size_MHz": 5.37, "highest_NQR_line_MHz": 1.1}, "Mo": {"Vzz_1e21_V_per_m2": -11.0, "asymmetry": 0.16, "isotope": "95Mo", "quadrupole_coupling_size_MHz": 5.83, "highest_NQR_line_MHz": 1.74}, "O1": {"Vzz_1e21_V_per_m2": 0.6, "asymmetry": 0.43, "isotope": "17O", "quadrupole_coupling_size_MHz": 0.37, "highest_NQR_line_MHz": 0.107}, "O2": {"Vzz_1e21_V_per_m2": -2.94, "asymmetry": 0.58, "isotope": "17O", "quadrupole_coupling_size_MHz": 1.82, "highest_NQR_line_MHz": 0.517}, "O3": {"Vzz_1e21_V_per_m2": 1.24, "asymmetry": 0.86, "isotope": "17O", "quadrupole_coupling_size_MHz": 0.767, "highest_NQR_line_MHz": 0.208}}}, "ground_state": {"method": "r²SCAN+U", "program": "dft", "energy_above_hull_meV_per_atom": 91, "magnetic_order": "ferromagnetic", "kind_of_order_is_decided_in_this_method": false}, "notes_on_the_results": {"notes": ["By Löwdin's projections, V's d orbitals hold 3.16 electrons, and dxy + dx²−y² − (dxz + dyz)/2 − dz² is +0.51, with z along the axis of Vzz. These counts move charge from anions to cations, so they compare only between sites with like neighbours, and to about 0.03 electron. A positive imbalance makes Vzz more positive, but uneven p orbitals, which aren't counted, often outweigh it.", "Where the asymmetry is near 1, Vzz's sign and axis say little.", "The remaining notes are on the crystal's structure and ground state.", "The magnetic order is undecided, since the lowest states are too close to rank with confidence.", "The gap depends on the order: in r²SCAN+U and on the same k-points, another state, with opposed spins and no net moment, has a gap that is 0.07 eV wider.", "The electrons with a U may settle in several states, and this is the lowest that a search found in this cell."]}, "run_times": {"this_property": ["r²SCAN+U single point with electric field gradients (9 atoms, 320 k-points, spin-polarised): 26 s on 16 vCPUs (AMD EPYC).", "r²SCAN+U single point (9 atoms, 320 k-points, spin-polarised): 24 s on 16 vCPUs (AMD EPYC).", "Together these used 13 vCPU-minutes."]}}